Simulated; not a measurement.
{"formula": "BiOI", "space_group": "P4/nmm", "property": "the optical frequencies, with the atoms that move in each", "method": {"name": "lattice dynamics at Γ, starting from the crystal as relaxed in optB88-vdW", "program": "VASP 6.6.1", "run_in": "optB88-vdW", "as_run": ["VASP calculated the vibrations at Γ from displacements in optB88-vdW, for the relaxed crystal."], "in_general": "The harmonic frequencies at the zone centre of the primitive cell are calculated in the ground state's own method and magnetic order, for a metal or an insulator. They leave out the longitudinal shift, anharmonicity and the rest of the zone, so they can't show that a crystal is stable. Against 15 or more crystals' measurements, r²SCAN's and HSE06's highest frequency was typically 2 or 3% off, more if soft. Our DFT code gives the force constants, or VASP the forces on displaced atoms, from which our own scripts take them. The scripts impose the crystal's symmetry and the acoustic sum rule, and find the modes."}, "notes": ["VASP calculated the vibrations at Γ from displacements in optB88-vdW, for the relaxed crystal."], "structure": {"origin_choice": 2, "cell": {"a": 4.03, "c": 9.314}, "sites": [["Bi", "2c", 0.25, 0.25, 0.1327], ["O", "2a", 0.75, 0.25, 0], ["I", "2c", 0.25, 0.25, 0.6675]], "relaxed_in": "optB88-vdW", "starting_structure": "a measured one from the Crystallography Open Database"}, "values": {"lowest_optical_vibration_at_Γ_in_cm⁻¹": 46, "highest_vibration_at_Γ_without_the_longitudinal_shift_in_cm⁻¹": 423}, "notes_on_the_results": {"notes": ["Optical vibrations at Γ in cm⁻¹, each with the element that has the largest share of its kinetic energy: 46 (×2, 62% I), 58 (×2, 89% I), 63 (×2, 89% Bi), 86 (92% I), 92 (64% I), 148 (92% Bi), 241 (×2, 95% O), 345 (100% O), 389 (×2, 100% O), 423 (95% O). In a polar crystal these are the transverse frequencies.", "Each element's frequency in cm⁻¹, if one of its atoms moved in every primitive cell, all in step, with the other atoms held, as a root mean square over sites and directions: Bi 87, O 342 and I 67. The root mean square of all the frequencies at Γ, with the three acoustic ones as zero, is 207 cm⁻¹."]}, "run_times": {"this_calculation": ["VASP, optB88-vdW forces in one displaced cell for Γ phonons, 8 runs (6 atoms, 100 k-points): 51 to 69 s each on 16 vCPUs, summing to 7.9 min."]}}